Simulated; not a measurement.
{"formula": "C12H9Cl4NO", "space_group": "P-1", "property": "relaxed structure and formation energy", "method": {"name": "r²SCAN+rVV10", "program": "dft", "known_error": "On molecular and organic crystals with hydrogen in our tests, none with a Hubbard U, it put 14 formation energies 0.1 eV per atom below their measured enthalpies, and made volumes 5% too small, on average. Its competing phases and elements may have used any of our builds. Put on one zero, their energies agreed within 0.13 meV per atom in nine of ten, but about one magnetic run in fifty ended in another state."}, "notes": ["The hull is built from a list of measured and predicted phases of these elements, in the same method. Most of those were relaxed by a learned potential and then loosely by DFT, which in a few left the potential's cell as it was.", "The formation energy leaves out zero-point energy, which matters with so much hydrogen, and in our tests those of compounds rich in N–H bonds lay 0.06 to 0.19 eV per atom below their measured enthalpies.", "The cohesive energy is relative to free atoms, and not to free molecules.", "An organic compound can lie far above the hull and still keep, since its bonds change only over high barriers.", "The groups are judged by their atoms' distances, and leave out bonds to metals.", "A label such as C1 counts that element's sites, in the structure's order.", "The formation energy is relative to graphite, H₂ molecules, O₂ molecules, N₂ molecules and Cl₂ molecules.", "Our list of phases has no other structure of this formula, so none was compared.", "In a crystal of molecules, the gap in r²SCAN+rVV10 was typically 35 to 45% narrower than by G₀W₀ in our tests."], "values": {"formation_energy_eV_per_atom": -0.169, "energy_above_hull_meV_per_atom": 263, "cohesive_energy_eV_per_atom": 4.85, "band_gap_eV": 3.67, "gap_is_direct": true, "least_direct_gap_eV": 3.67, "density_g_per_cm3": 1.7, "volume_Å3_per_atom": 11.76, "magnetic_order": "none", "covalent_groups_of_non_metals_per_formula_unit": {"C6H6ClN": 1, "C6H3Cl3O": 1}, "dimensions_of_bonding": 0, "is_polar": false, "nearest_neighbours_Å": {"H–N": 1.01, "H–O": 1.02, "C–H": 1.08, "C–O": 1.34, "C–C": 1.38, "C–Cl": 1.72}, "neighbours": {"C1, C4, C7 and C11": "2 C at 1.38 to 1.40 Å (119 to 122° apart) and 1 Cl at 1.72 to 1.74 Å", "C2, C3, C5, C6, C8 and C9": "1 H at 1.08 to 1.09 Å and 2 C at 1.38 to 1.40 Å (C–C–C 118 to 121°)", "C10": "2 C at 1.40 Å and 1 N at 1.41 Å", "C12": "1 O at 1.34 Å and 2 C at 1.40 Å", "H1, H2, H3, H4, H5 and H6": "1 C at 1.08 to 1.09 Å", "H7": "1 N at 1.01 Å, facing 1 Cl at 2.66 Å (N–H···Cl 130°)", "H8": "1 O at 1.02 Å, facing 1 N at 1.66 Å (O–H···N 168°)", "H9": "1 N at 1.02 Å, facing 1 O at 2.02 Å (N–H···O 158°)", "O": "1 H at 1.02 Å and 1 C at 1.34 Å", "N": "2 H at 1.01 and 1.02 Å (110° apart) and 1 C at 1.41 Å", "Cl1, Cl2, Cl3 and Cl4": "1 C at 1.72 to 1.74 Å"}, "lowest_mixture_of_other_formulas": [{"formula": "C", "share_of_atoms": 0.444}, {"formula": "NH4(HCl)3Cl", "space_group": "R3c", "share_of_atoms": 0.296, "formation_energy_eV_per_atom": -0.674, "structure_is_by_analogy": true}, {"formula": "(H3O)Cl", "space_group": "R3m", "share_of_atoms": 0.185, "formation_energy_eV_per_atom": -0.969, "structure_is_from": "the Materials Project"}, {"formula": "NH4Cl", "space_group": "P-43m", "share_of_atoms": 0.074, "formation_energy_eV_per_atom": -0.706, "structure_is_from": "the Materials Project"}], "energy_above_that_mixture_meV_per_atom": 263}, "structure": {"cell": {"a": 7.089, "b": 9.268, "c": 10.701, "alpha": 98.82, "beta": 107.71, "gamma": 102.66}, "sites": [["C", "2i", 0.029, 0.1329, 0.3996], ["C", "2i", 0.0727, 0.2555, 0.5065], ["C", "2i", 0.0828, 0.6766, 0.4906], ["C", "2i", 0.1561, 0.352, 0.9932], ["C", "2i", 0.1607, 0.9209, 0.7041], ["C", "2i", 0.1756, 0.3966, 0.8787], ["C", "2i", 0.2346, 0.4578, 0.1173], ["C", "2i", 0.274, 0.5461, 0.8867], ["C", "2i", 0.2748, 0.7276, 0.5926], ["C", "2i", 0.3138, 0.8493, 0.7004], ["C", "2i", 0.3287, 0.6092, 0.1243], ["C", "2i", 0.3526, 0.6546, 0.0094], ["H", "2i", 0.0542, 0.5821, 0.4075], ["H", "2i", 0.1124, 0.3125, 0.7834], ["H", "2i", 0.1902, 1.0161, 0.7868], ["H", "2i", 0.2233, 0.295, 0.5852], ["H", "2i", 0.2889, 0.5805, 0.7969], ["H", "2i", 0.3951, 0.674, 0.5887], ["H", "2i", 0.3815, 0.1321, 0.2157], ["H", "2i", 0.4674, 0.8221, 0.9367], ["H", "2i", 0.4555, -0.008, 0.1452], ["O", "2i", 0.4514, 0.8001, 0.0238], ["N", "2i", 0.5019, 0.8948, 0.8101], ["Cl", "2i", 0.0319, 0.165, 0.9801], ["Cl", "2i", 0.2199, 0.0437, 0.3951], ["Cl", "2i", 0.218, 0.4014, 0.2604], ["Cl", "2i", 0.4194, 0.7442, 0.2742]], "relaxed_in": "r²SCAN+rVV10", "before_relaxation": {"source": "a measured one from the Crystallography Open Database", "space_group": "P-1", "cell": {"a": 7.208, "b": 9.333, "c": 10.884, "alpha": 99.03, "beta": 107.11, "gamma": 102.22}, "sites": [["C", "2i", 0.0251, 0.1329, 0.3974], ["C", "2i", 0.0644, 0.2515, 0.5034], ["C", "2i", 0.089, 0.681, 0.4938], ["C", "2i", 0.1578, 0.3549, 0.9953], ["C", "2i", 0.1576, 0.9193, 0.7042], ["C", "2i", 0.1727, 0.3986, 0.8816], ["C", "2i", 0.2384, 0.4585, 0.1172], ["C", "2i", 0.2701, 0.5466, 0.8897], ["C", "2i", 0.2749, 0.7309, 0.594], ["C", "2i", 0.31, 0.8492, 0.7005], ["C", "2i", 0.3324, 0.6082, 0.1233], ["C", "2i", 0.3508, 0.652, 0.0099], ["H", "2i", 0.0666, 0.601, 0.4236], ["H", "2i", 0.1178, 0.3289, 0.8004], ["H", "2i", 0.1793, 0.9997, 0.774], ["H", "2i", 0.1893, 0.285, 0.5706], ["H", "2i", 0.2813, 0.5755, 0.8136], ["H", "2i", 0.3764, 0.6852, 0.5901], ["H", "2i", 0.43, 0.132, 0.214], ["H", "2i", 0.451, 0.815, 0.943], ["H", "2i", 0.481, 0.016, 0.167], ["O", "2i", 0.449, 0.7979, 0.0239], ["N", "2i", 0.4934, 0.8943, 0.8094], ["Cl", "2i", 0.0364, 0.1692, 0.9837], ["Cl", "2i", 0.2151, 0.0452, 0.3924], ["Cl", "2i", 0.2241, 0.4031, 0.2588], ["Cl", "2i", 0.4276, 0.7409, 0.2721]]}}, "measured": ["Measured at 150 K: a = 7.208 Å, b = 9.333 Å, c = 10.884 Å, α = 99.03°, β = 107.11° and γ = 102.22° (Mukherjee et al., IUCrJ, 2014; COD 1542854). The relaxed volume is 4.5% smaller. In the measured cell, the relaxed fractional coordinates put every atom but H within 0.08 Å of its measured place, and every H within 0.36 Å. A measured place of H is often rough, above all where it was found with X-rays, which hardly see H and put it too near the atom that it is bonded to."], "notes_on_the_results": {"notes": ["DFT reaches this structure both by itself and after a learned potential has taken the relaxation's first steps. No distortion of lower symmetry was looked for, except any that an order of spins or orbitals brings, so the crystal may be unstable against one.", "The strongest bonds, judged by their lengths, form separate C₆H₆NCl and C₆H₃OCl₃ groups, and the shortest contact between those is H–N at 1.66 Å. Between atoms other than H it is O–N at 2.66 Å.", "No moments survive from a start with parallel spins.", "The band gap is direct, at Γ."]}, "run_times": {"relaxation_and_ground_state": ["The learned potential PET-MAD, first guess at the structure, which DFT may not use (54 atoms): 27 s on 4 vCPUs (AMD EPYC).", "r²SCAN+rVV10 single point, 2 runs (54 atoms, 18 k-points, spin-polarised): 25 to 37 s each on 16 vCPUs (Intel Xeon).", "r²SCAN+rVV10 relaxation, 3 runs (54 atoms): from 22 s (12 k-points, 10 steps) to 51 s (18 k-points, 12 steps) on 16 vCPUs (Intel Xeon), summing to 1.7 min.", "r²SCAN+rVV10 single point with band energies, 2 runs (54 atoms, 18 k-points): 16 s (bands at 15 k-points) and 40 s (bands at 74 k-points) on 16 vCPUs (Intel Xeon).", "Together these used 61 vCPU-minutes."]}}